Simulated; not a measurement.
{"material": "amorphous As₄₂S₅₈", "nominal_atomic_percent": {"As": 42.0, "S": 58.0}, "how_its_cells_were_made": "A learned potential (a NEP) cooled 6 melts of about 100 atoms (starting temperature 1200 K) at 0.7 K/ps, under 0.3 GPa, and another, PET-MAD, annealed them. VASP, in r²SCAN+rVV10 without spin, then relaxed each glass's atoms and volume at 0 K. The melts were cooled under a load, which was chosen to bring six trial glasses near their measured densities. So fast a quench leaves more disorder than a real glass has, and the composition may really crystallise or unmix.", "cells": 6, "density": {"method": "The volume that VASP's r²SCAN+rVV10 gave after the learned potential's quench.", "known_error": "It was about 4% under the measured density in 32 chalcogenide glasses and films.", "g_per_cm3": 3.16}, "thermal_conductivity": {"method": "Calculated by the harmonic theory of Allen and Feldman, in r²SCAN+rVV10 without spin, by our plane-wave PAW DFT code. That relaxed each cell's atoms again at its volume, to 0.003 eV/Å, and found its force constants by perturbation theory, at 300 eV and Γ. They were interpolated to 4×4×4 wavevectors, with the long-ranged forces of the Born charges. Those forces are left out in cell 2, where the filled and empty levels at that k-point, which may be a defect's, lie within 0.5 eV, and the levels there are smeared by 0.05 eV. A mode's diffusivity sums its couplings to the others by the heat flux, and we gave that sum's delta function a Gaussian's standard deviation of 0.54 to 0.57 meV, which is four spacings of the lower half of the modes. The modes have Bose–Einstein statistics, and the structure is frozen at every temperature. Anharmonicity, the long free paths of sound waves, any electrons' heat and a film's interfaces are left out.", "known_error": "It usually reads low, and it failed its check on changes. For about 35 chalcogenide glasses and films at room temperature, it gave a median of about 0.75 of the measured value, and 0.6 to 1.15 for eight in ten. Most bulk selenides read about 0.7, as did Ge₂Sb₂Te₅, the best-measured film, while one laboratory's films and two Te-rich glasses mostly read high. It followed the changes among bulk Ge–Ga–Se glasses, but among like tellurides it did worse than assuming none. Other temperatures are unchecked, and many such glasses soften or crystallise below 600 K.", "numerical_tests": "In tests on about ten chalcogenide cells, another k-point moved the value at 300 K by up to 4%, and the recommended 500 eV by about 1% at most. Leaving out the Born charges' forces lowered it by 2 to 6%. VASP's force constants, with our own sum, gave 7% more in one cell. Twice the atoms moved GeSe₂'s by −1 ± 3%.", "cautions": ["Some of these results are doubtful; see the notes after them."], "at_300_k_w_per_m_k": 0.182, "its_standard_error_over_the_cells": 0.007, "by_cell_at_300_k_w_per_m_k": {"1": 0.19, "2": 0.184, "3": 0.148, "4": 0.183, "5": 0.197, "6": 0.188}, "thermal_diffusivity_at_300_k_mm2_per_s": 0.127, "by_temperature_w_per_m_k": {"100 K": 0.146, "150 K": 0.164, "200 K": 0.173, "250 K": 0.178, "300 K": 0.182, "400 K": 0.185, "500 K": 0.187, "600 K": 0.188}, "notes_on_the_results": {"cautions": ["In cells 2 and 3, some interpolated modes away from Γ are imaginary, and are left out."]}}, "minimum_thermal_conductivity": {"method": "Cahill and Pohl's formula, for comparison, with the speeds of sound from Voigt's averages of VASP's r²SCAN+rVV10 elastic constants. For those a learned potential proposed how the ions follow a strain.", "known_error": "It reads high. For about 35 chalcogenides, the value at 300 K was a median 1.3 times the measured one, and 1.1 to 2.1 for eight in ten. Such cells' Young's moduli average about 14% under the measured ones, so the speeds are probably a little low.", "longitudinal_and_transverse_speeds_km_per_s": [2.51, 1.35], "at_300_k_w_per_m_k": 0.32, "at_high_temperature_w_per_m_k": 0.33}, "thermodynamics": {"method": "Our harmonic sums over the same r²SCAN+rVV10 modes of our DFT code, at constant volume.", "known_error": "They weren't checked against measurements. They leave out anharmonicity, expansion, the glass transition and the configurational entropy.", "heat_capacity_j_per_g_k": {"100 K": 0.28, "150 K": 0.359, "200 K": 0.406, "250 K": 0.434, "300 K": 0.452, "400 K": 0.471, "500 K": 0.48, "600 K": 0.485}, "vibrational_entropy_at_300_k_j_per_k_and_mole_of_atoms": 34.3, "zero_point_energy_mev_per_atom": 36.9}, "vibrations": {"method": "Our sums over the same harmonic r²SCAN+rVV10 modes and Allen–Feldman diffusivities of our DFT code, with the cells pooled. A participation ratio is 1 where all atoms share a mode's energy equally.", "known_error": "They weren't checked against measurements. In four cells of various glasses, VASP's wavenumbers agreed within about 5 cm⁻¹ (root mean square). So small a cell describes the lowest band poorly, and overstates a localised mode's participation ratio.", "columns": ["per cent of the modes", "their mean diffusivity in mm²/s", "per cent of the conductivity at 300 K", "their mean participation ratio at Γ", "per cent of the infrared intensity at Γ, by the Born charges of cells 1, 3, 4, 5 and 6"], "by_wavenumber_per_cm": {"0 to 50": [11.7, 0.345, 34.9, 0.45, 0.4], "50 to 100": [17.6, 0.195, 29.4, 0.44, 1.8], "100 to 150": [15.3, 0.111, 14.3, 0.36, 4.0], "150 to 200": [12.9, 0.051, 5.4, 0.23, 4.5], "200 to 250": [4.4, 0.01, 0.4, 0.08, 3.1], "250 to 300": [5.7, 0.065, 2.7, 0.13, 36.8], "300 to 350": [15.4, 0.075, 8.1, 0.24, 34.8], "350 to 400": [16.3, 0.043, 4.7, 0.2, 13.4], "400 to 450": [0.5, 0.004, 0.0, 0.03, 0.6], "450 to 500": [0.2, 0.001, 0.0, 0.02, 0.4], "500 to 550": [0.2, 0.0, 0.0, 0.02, 0.0]}}, "dielectric_response": {"method": "Perturbation theory in r²SCAN+rVV10 by our DFT code, on one shifted k-point, with the ions' part from the harmonic modes at Γ. One soft mode can dominate that part in a cell, so these are medians over cells 1, 3, 4, 5 and 6.", "known_error": "These weren't checked against measurements, and defect levels in a quenched cell's gap can inflate them. In 99 chalcogenide cells the electronic constant was a median 6% above that of a method in VASP, and the static one 9%.", "electronic_dielectric_constant": 6.35, "static_dielectric_constant": 9.2, "mean_born_charges_e": {"As": 1.83, "S": -1.32}}, "run_times": ["r²SCAN+rVV10 relaxation, perturbation theory with a field and Allen–Feldman sums in our DFT code, 5 runs (100 atoms): 552 to 614 s each on 16 vCPUs (AMD EPYC).", "r²SCAN+rVV10 relaxation, perturbation theory and Allen–Feldman sums in our DFT code (100 atoms): 526 s on 16 vCPUs (AMD EPYC)."]}